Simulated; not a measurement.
{"formula": "Ba2NiSi3", "space_group": "P-62m", "property": "orbital make-up of the electronic states", "method": {"name": "r²SCAN, with Löwdin's projections of the states", "program": "our DFT code", "known_error": "In our tests on 61 crystals, our DFT code and VASP agreed within 0.05 eV on a centre and 1 point on a share nine times in ten, but another choice of orbitals often changes a share by 10 to 60% of itself, and typically moves a centre by 0.1 eV, or by 0.3 for an early metal's d and 0.7 for a metal's p."}, "notes": ["Our DFT code projects the states on free atoms' orbitals, made orthogonal by Löwdin's method, and our own script averages over energy, so counts and shares are approximate.", "A shell's centre is the mean energy of the middle 80% of its filled states, over all its element's atoms, and its marks are the means around their 10% and 90% points. Its count includes its share of the bonds, so a formally empty shell has one too.", "Energies are from the Fermi level, and states are counted down to −12 eV, or −17 for Ba 5p and Si 3p. A shell may have gaps between its marks, so its centre is a mean and needn't be a level. Weight in a distant band can pull a mark far out, and the centre too.", "Densities of states are of both spins, and are converged to about 5%, except beside narrow peaks and in dips. Those at the Fermi level are averaged over about 0.1 eV, so beside a steep edge they take in its tail.", "The rest of the states lies in shells that aren't named, such as most elements' outer s, or in no orbital, as between the atoms. Most metals' empty p shells aren't projected on, so their neighbours' counts and shares take in part of that weight.", "The empty d shell of Ba is projected on for the shares, and not for the counts.", "The d shell of Ba is wide enough to take in part of the neighbours' states, so its weight at the Fermi level can be too high.", "These states are calculated without spin–orbit coupling, which would split Ba 5p."], "values": {"filled_shells": {"Ba 5p": {"electrons_per_atom": 6.0, "centre_eV": -14.1, "lower_mark_eV": -14.6, "upper_mark_eV": -13.4}, "Ni 3d": {"electrons_per_atom": 8.9, "centre_eV": -2.12, "lower_mark_eV": -3.6, "upper_mark_eV": -0.9}, "Si 3p": {"electrons_per_atom": 3.4, "centre_eV": -2.9, "lower_mark_eV": -8.0, "upper_mark_eV": -0.8}}, "states_at_the_fermi_level_per_eV_per_atom": 0.43, "mean_states_per_eV_per_atom_in_ranges_from_the_fermi_level": {"−1.5 to 0 eV": 0.66, "−0.3 to 0 eV": 0.31, "0 to 0.3 eV": 0.39, "0 to 1.5 eV": 0.38}, "shares_at_the_fermi_level_percent": {"Ba 5d": 44, "Si 3p": 35, "Ni 3d": 13, "the rest": 8}, "states_at_the_fermi_level_per_eV_per_atom_of_its_element": {"Ba 5d": 0.57, "Ni 3d": 0.35, "Si 3p": 0.3}}, "structure": {"cell": {"a": 11.429, "c": 3.89}, "sites": [["Ba", "3f", 0.2874, 0, 0], ["Ba", "3f", 0.6178, 0, 0], ["Ni", "1a", 0, 0, 0], ["Ni", "2c", "1/3", "2/3", 0], ["Si", "3g", 0.8777, 0, 0.5], ["Si", "6k", 0.2207, 0.5381, 0.5]], "relaxed_in": "r²SCAN", "starting_structure": "a measured one from the Crystallography Open Database"}, "ground_state": {"method": "r²SCAN", "program": "our DFT code", "energy_above_hull_meV_per_atom": 2, "magnetic_order": "none"}, "notes_on_the_results": {"notes": ["Within 1.5 eV of the Fermi level the density of states, per eV and atom and averaged over about 0.1 eV, is highest (1.13) at −1.40 eV. Within 1.5 eV of the Fermi level it is lowest (0.20) at +0.30 eV."]}, "run_times": {"this_property": ["Our DFT code, r²SCAN single point with density of states, 2 runs (18 atoms, 144 k-points, 833-point k-mesh for the density of states): 36 to 50 s each on 16 vCPUs (AMD EPYC).", "Of these, the runs added for the analysis of the shells (methods run: r²SCAN) used 13 vCPU-minutes.", "Of these, the runs added for the analysis of the Fermi level (methods run: r²SCAN) used 9.6 vCPU-minutes.", "A calculation may also rest on runs that weren't added for it."]}}